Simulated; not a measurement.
{"material": "amorphous Ge₃₄Ga₂₁Se₄₅", "family": "infrared chalcogenide glasses", "design": {"base": "Se", "second": "Ga", "second_percent": 21, "third": "Ge", "third_percent": 34, "fourth": null, "fourth_percent": 0}, "nominal_atomic_percent": {"Ga": 21.0, "Ge": 34.0, "Se": 45.0}, "method": "One cell of this glass, which learned potentials quenched from the melt and DFT then relaxed. One cell's values scatter about the glass's. The melts were cooled under a load, which was chosen to bring six trial glasses near their measured densities. So fast a quench leaves more disorder than a real glass has, and the composition may really crystallise or unmix. VASP then calculated the cells in r²SCAN+rVV10 at one k-point, without spin. A cell counts as relaxed if no force is over 0.15 eV/Å. A learned potential proposes how the ions follow a strain or a field, and directions in which it slides are pinned. That can leave one cell's modulus a fifth too high. The moduli are Voigt's averages, an upper bound. Neighbours are counted within 0.4 Å of the sum of their covalent radii but not across four-membered rings, and their means are over the atoms. The mean bond length averages each kind of bond's median. The formation energy is from the elements' crystals and molecules, whose runs had their own cutoff and k-meshes, with no correction. The electrons' responses are plain r²SCAN's. The spectrum is of independent electrons on a finer mesh, with the empty bands raised by HSE06's shift. Tauc's line is fitted where α is 100,000 to 400,000 per cm. The index is at 1550 nm, from that spectrum alone. The index leaves out the defects' absorption, below the Tauc gap or under 0.25 eV in r²SCAN. A nearly gapless cell's index can be a fifth from the others'.", "check_against_measurements": {"summary": "Against measurements on chalcogenide films and glasses, this method's mean error, and its root-mean-square error in a change, were: density 3% low and 4% (32 cases, and 1 with no value); Young's modulus 14% low and 20% (32 cases); index 7% high and 11% (18 cases); dielectric constant κ 4% high and 24% (8 cases, and 2 with no value); Tauc gap 22% low and 29% (27 cases). Over amorphous materials of all sorts, they were 1% high and 2% for 50 bond lengths, and 1% high and 13% for 53 coordination numbers. Between like materials the Tauc gap did no better than predicting no change. There were too few cases to judge dielectric constant κ. No formation energy or thermal conductivity was compared.", "properties": {"density": {"bar": "met", "least_change_taken_as_resolved": "10%"}, "Young's modulus": {"bar": "missed, with an error in a change of 20%, against a bar of 13% and 44% for predicting no change", "least_change_taken_as_resolved": "22%"}, "refractive index": {"bar": "missed, with an error in a change of 11%, against a bar of 3.5% and 22% for predicting no change", "least_change_taken_as_resolved": "13%"}, "mean bond length": {"bar": "missed, with an error in a change of 2.7% among films, against a bar of 2% and 22% for predicting no change", "least_change_taken_as_resolved": "4%"}, "mean coordination number": {"bar": "missed, with an error in a change of 13% (15% among films), against a bar of 10% and 69% for predicting no change", "least_change_taken_as_resolved": "17%"}}, "failed": {"Tauc gap, between like materials": "an error in a change of 29%, against a bar of 9% and 24% for predicting no change"}}, "atoms_in_the_cell": {"Ga": 20, "Ge": 33, "Se": 44}, "density_g_per_cm3": 4.972, "youngs_modulus_gpa": 50.845, "mean_coordination": 3.299, "mean_bond_length_angstrom": 2.471, "formation_energy_ev_per_atom": -0.292, "bulk_modulus_gpa": 33.235, "shear_modulus_gpa": 20.419, "failures": [], "structure_from_the_learned_potential": {"cubic_cell_side_angstrom": 13.447, "positions_angstrom": {"Ga": [[8.064, 13.369, 11.61], [10.619, 1.637, 9.486], [8.456, 8.658, 7.976], [2.943, 3.448, 2.065], [2.541, 13.192, 5.172], [5.909, 5.755, 11.345], [0.487, 11.113, 10.514], [8.735, 11.786, 1.417], [6.599, 0.211, 3.7], [1.187, 9.467, 0.091], [12.258, 4.53, 11.507], [2.152, 9.248, 4.308], [5.142, 1.854, 13.031], [10.601, 11.453, 10.395], [8.651, 3.655, 12.062], [9.408, 7.329, 11.69], [2.387, 9.815, 7.602], [9.641, 6.004, 1.145], [3.038, 7.877, 10.325], [5.933, 11.302, 6.797]], "Ge": [[13.377, 2.656, 0.777], [2.874, 1.582, 6.783], [7.329, 5.445, 4.754], [12.543, 7.546, 5.65], [10.954, 3.476, 6.403], [1.323, 2.092, 8.701], [5.913, 6.472, 2.91], [0.904, 0.222, 3.293], [5.298, 1.505, 7.305], [6.443, 11.52, 0.535], [3.447, 5.744, 6.522], [9.147, 10.13, 4.368], [6.208, 7.604, 8.12], [12.864, 0.568, 9.345], [9.564, 3.889, 4.3], [2.706, 5.831, 8.873], [2.77, 3.611, 5.48], [4.431, 10.198, 0.925], [12.86, 5.097, 6.254], [6.175, 3.514, 8.495], [1.707, 7.164, 5.486], [6.283, 6.104, 0.364], [11.549, 11.772, 12.719], [0.541, 3.871, 4.486], [2.721, 2.633, 10.68], [4.277, 9.94, 3.314], [0.616, 4.538, 8.364], [12.686, 1.853, 4.094], [12.146, 10.577, 2.763], [4.352, 4.362, 9.973], [8.971, 7.365, 4.738], [5.87, 5.415, 6.83], [4.333, 7.752, 0.495]], "Se": [[9.452, 3.263, 8.193], [10.641, 6.031, 3.393], [4.297, 3.997, 0.201], [10.807, 2.602, 11.793], [4.863, 12.08, 4.597], [9.986, 7.096, 6.915], [2.594, 11.352, 0.024], [6.456, 11.657, 11.646], [1.033, 3.854, 12.254], [8.281, 5.517, 10.511], [12.24, 5.624, 9.481], [9.779, 9.06, 10.003], [1.434, 11.154, 5.857], [0.055, 13.271, 11.625], [2.297, 7.414, 12.668], [10.777, 2.384, 2.73], [5.333, 12.839, 8.47], [5.538, 0.256, 1.444], [4.704, 9.157, 6.857], [0.694, 8.075, 7.639], [5.543, 8.078, 10.483], [2.747, 10.415, 9.901], [4.442, 3.208, 3.843], [8.176, 7.837, 0.29], [9.553, 0.108, 0.015], [3.593, 0.681, 11.638], [11.519, 10.758, 4.995], [6.938, 2.096, 11.37], [12.916, 9.44, 11.867], [11.388, 6.42, 12.932], [8.332, 10.806, 6.781], [0.4, 8.849, 2.398], [11.786, 1.215, 6.181], [6.989, 1.605, 5.569], [8.79, 12.724, 3.608], [3.525, 6.813, 2.642], [0.813, 4.685, 2.21], [12.502, 11.681, 8.598], [10.278, 9.867, 1.482], [12.952, 12.484, 1.685], [8.293, 4.051, 0.927], [1.979, 1.277, 1.397], [9.087, 13.163, 9.429], [6.401, 8.844, 3.492]]}}, "structure_relaxed_by_dft": {"cubic_cell_side_angstrom": 13.438, "positions_angstrom": {"Ga": [[8.023, 13.351, 11.557], [10.639, 1.666, 9.474], [8.448, 8.711, 7.982], [2.92, 3.46, 2.066], [2.642, 13.181, 5.122], [5.925, 5.688, 11.321], [0.495, 11.088, 10.52], [8.778, 11.737, 1.382], [6.669, 0.237, 3.692], [1.174, 9.442, 0.105], [12.266, 4.544, 11.533], [2.213, 9.318, 4.328], [5.165, 1.807, 13.044], [10.649, 11.456, 10.316], [8.659, 3.653, 12.042], [9.4, 7.315, 11.702], [2.351, 9.83, 7.623], [9.627, 6.006, 1.162], [2.961, 7.861, 10.324], [5.931, 11.354, 6.819]], "Ge": [[13.373, 2.602, 0.766], [2.895, 1.621, 6.724], [7.317, 5.458, 4.795], [12.593, 7.497, 5.561], [10.907, 3.441, 6.298], [1.338, 2.088, 8.667], [5.862, 6.411, 2.94], [0.988, 0.14, 3.254], [5.308, 1.603, 7.316], [6.467, 11.484, 0.533], [3.401, 5.799, 6.558], [9.165, 10.136, 4.377], [6.196, 7.664, 8.074], [12.865, 0.595, 9.323], [9.526, 3.805, 4.189], [2.646, 5.809, 8.909], [2.742, 3.674, 5.47], [4.458, 10.148, 0.912], [12.79, 5.063, 6.248], [6.241, 3.615, 8.522], [1.702, 7.263, 5.513], [6.266, 5.994, 0.369], [11.532, 11.743, 12.643], [0.523, 3.856, 4.485], [2.727, 2.609, 10.65], [4.33, 9.952, 3.314], [0.557, 4.527, 8.366], [12.777, 1.767, 4.089], [12.151, 10.565, 2.732], [4.328, 4.338, 9.965], [8.948, 7.386, 4.766], [5.828, 5.469, 6.845], [4.331, 7.693, 0.468]], "Se": [[9.428, 3.187, 8.116], [10.583, 6.018, 3.414], [4.325, 3.967, 0.215], [10.82, 2.597, 11.799], [4.948, 12.061, 4.572], [9.918, 7.102, 6.985], [2.602, 11.318, 0.046], [6.342, 11.698, 11.645], [1.056, 3.87, 12.251], [8.328, 5.512, 10.463], [12.182, 5.623, 9.497], [9.33, 9.265, 10.206], [1.464, 11.191, 5.853], [0.048, 13.272, 11.604], [2.257, 7.374, 12.678], [10.919, 2.335, 2.67], [5.308, 12.903, 8.463], [5.505, 0.224, 1.482], [4.689, 9.222, 6.887], [0.596, 8.157, 7.67], [5.47, 8.002, 10.441], [2.762, 10.403, 9.929], [4.426, 3.229, 3.851], [8.143, 7.799, 0.316], [9.558, 0.067, 13.385], [3.572, 0.673, 11.637], [11.559, 10.72, 4.985], [6.911, 2.108, 11.343], [12.889, 9.41, 11.86], [11.387, 6.43, 12.956], [8.324, 10.841, 6.783], [0.44, 8.846, 2.423], [11.798, 1.19, 6.165], [7.024, 1.603, 5.6], [8.849, 12.716, 3.571], [3.494, 6.778, 2.623], [0.774, 4.676, 2.206], [12.552, 11.69, 8.549], [10.278, 9.78, 1.47], [12.989, 12.457, 1.628], [8.292, 4.031, 0.938], [2.023, 1.265, 1.367], [9.116, 13.164, 9.408], [6.376, 8.746, 3.607]]}}, "run_times": ["melt and quench on a learned NEP in LAMMPS, and an anneal on PET-MAD-S 1.6, 6 runs (97 to 103 atoms): 1,045 to 1,125 s each on 4 vCPUs (AMD EPYC).", "r²SCAN+rVV10 relaxation in VASP, 6 runs (97 to 103 atoms): 419 to 1,250 s each on 16 vCPUs (AMD EPYC, Intel Xeon).", "r²SCAN response to a field in VASP, 4 runs (97 to 103 atoms): 1,177 to 2,263 s each on 16 vCPUs (AMD EPYC, Intel Xeon).", "r²SCAN+rVV10 force constants in VASP, 4 runs (97 to 103 atoms): 550 to 824 s each on 16 vCPUs (AMD EPYC, Intel Xeon).", "r²SCAN+rVV10 elastic constants in VASP, 6 runs (97 to 103 atoms): 835 to 1,574 s each on 16 vCPUs (AMD EPYC, Intel Xeon).", "HSE06 levels in VASP, 4 runs (97 to 103 atoms): 171 to 206 s each on 16 vCPUs (AMD EPYC).", "r²SCAN optical spectrum in VASP, 4 runs (97 to 103 atoms): 464 to 637 s each on 16 vCPUs (AMD EPYC)."]}